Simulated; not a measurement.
{"formula": "Nb5GeB2", "space_group": "I4/mcm", "property": "Bader charges", "method": {"name": "r²SCAN, with Bader's analysis of the density", "program": "our DFT code", "known_error": "In our tests on over 100 crystals, our DFT code's and VASP's mean charges of an element differed by 0.01 e in the median, and by about 0.3 e at most, in perchlorates, where our DFT code's match a calculation with all the electrons."}, "notes": ["Sites are numbered by element in the order of the structure's list, and are given only where an element's atoms differ by 0.05 e or more.", "A Bader charge is not an oxidation state: in a salt it's usually smaller, and in an alloy it also counts how the atoms share the space.", "Our own script averages the atoms' charges, and gives any maximum of the density on a bond between two like atoms of a non-metal or metalloid to those atoms.", "Electrons between the atoms, as in an electride, count as an atom's unless the density has a maximum there."], "structure": {"cell": {"a": 6.278, "c": 11.706}, "sites": [["Nb", "4c", 0, 0, 0], ["Nb", "16l", 0.1683, 0.6683, 0.1359], ["Ge", "4a", 0, 0, 0.25], ["B", "8h", 0.386, 0.886, 0]], "relaxed_in": "r²SCAN", "starting_structure": "a calculated one, made by putting other elements into a structure from the Materials Project or the Crystallography Open Database and relaxing it with the learned potential PET-OMat"}, "values": {"mean_charges_e": {"Nb": 0.85, "Ge": -1.49, "B": -1.38}, "charges_of_unlike_sites_e": {"Nb1": 0.65, "Nb2": 0.9}, "mean_basin_volumes_Å3": {"Nb": 14.7, "Ge": 19.0, "B": 11.3}}, "ground_state": {"method": "r²SCAN", "program": "our DFT code", "energy_above_hull_meV_per_atom": 0, "magnetic_order": "none"}, "run_times": {"this_property": ["Our DFT code, r²SCAN single point with Bader charges (16 atoms, 432 k-points): 48 s on 4 vCPUs (AMD EPYC)."]}}